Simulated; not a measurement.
{"material": "amorphous SiO₂/largely crystalline HfO₂ with an oxide layer of 75% Nd and 25% Sr", "family": "dipole layers between amorphous silica and largely crystalline hafnia", "design": {"dopant": "Nd", "codopant": "Sr", "share": 25}, "added_cations_1e14_per_cm2": {"Nd": 5.44, "Sr": 1.81}, "method": "Learned potentials made this structure. NEP89 quenched the two films, and PET-MAD relaxed them, and then, with every mass set to 25 u, melted the middle of the stack at 5000 K, held it at 3200 K for 4.5 ps, cooled it to 1400 K in 9 ps and then to 100 K, and relaxed it. r²SCAN in our DFT code at 500 eV (PAW, Γ point, dipole correction) then relaxed it for up to 12 steps, towards 0.12 eV/Å. Atoms tagged 0 stayed where the potentials put them, and those tagged 2 moved as one body. The undoped stacks' and crystalline oxides' values were calculated beforehand in our DFT code, with the same PAW files. A threshold shift is the vacuum step of a blank, which is the same stack with a layer of HfO₂, less this stack's. The learned potential is poor for open 4f shells, so it melted La in place of Nd, and only the DFT relaxation tells the two apart. There Nd is trivalent, with its 4f electrons held in the core, so their levels are left out of the gap.", "check_against_measurements": "This method missed its check: for six elements, differences between mean shifts were 0.32 V off, where 0.25 was allowed and predicting no change gives 0.44. That supports a large change's direction, and not its size. The other quantities are unchecked. No measured shift was compared for Nd. Measured with Sr alone, in other stacks: the most negative of five caps of unknown dose (Kirsch et al., Applied Physics Letters, 2008), whose shifts were 0.25 to 0.6 V in size (Sivasubramani et al., VLSI Symposium 2007).", "limits": "There is no silicon channel, gate metal or fixed charge, and the layer was put at the interface by hand. The potentials have no explicit long-range electrostatics. PET-MAD's energies favour large dipoles more than r²SCAN's do, so it probably exaggerates differences between layers. The slab's free faces can set its gap. The melt's height is fixed by an assumed volume for each oxide, which the added thickness mostly repeats.", "note": "This is one small glass. Its step scatters from glass to glass by 0.6 to 1.2 V, depending on the layer, so only the mean of many is a prediction. A state's shares are as our DFT code divides it among the atoms, and another division would give other shares.", "caution": "Some of these results are doubtful; see the notes after them.", "zero_of_the_shifts": "The blank only adds HfO₂ to HfO₂, which should shift nothing, yet its vacuum step lies 0.26 ± 0.05 V from that of the stack with no layer, for an unknown cause. So the zero of these shifts is unsure by about that much, and those from the blank were mostly more negative than the measured ones.", "threshold_shift_of_all_cells_V": {"mean": -0.916, "standard_error": 0.079, "cells": 127, "mean_from_the_stack_with_no_layer": -0.652}, "r2SCAN": {"vacuum_step_hafnia_less_silica_eV": -2.467, "slab_gap_eV": 3.394, "highest_filled_state_shares": {"O": 0.95, "Si": 0.03, "Hf": 0.0, "Sr": 0.0, "Nd": 0.02}, "lowest_empty_state_shares": {"O": 0.39, "Si": 0.0, "Hf": 0.61, "Sr": 0.0, "Nd": 0.0}, "threshold_shift_V": 1.322, "largest_force_left_eV_per_angstrom": 0.202, "dopants": {"Nd": {"effective_coordination_number": 5.37, "oxygen_bond_angstrom": 2.391, "share_of_its_oxygens_on_Si": 0.58, "share_of_its_oxygens_on_Hf": 0.42}, "Sr": {"effective_coordination_number": 4.3, "oxygen_bond_angstrom": 2.485, "share_of_its_oxygens_on_Si": 0.67, "share_of_its_oxygens_on_Hf": 0.56}}, "Si_O_Si_bridges": 37, "oxygens_on_one_Si": 22, "O_O_bonds": 0}, "structure_from_the_learned_potentials": {"cell_angstrom": [10.5, 10.5, 29.0], "elements": "O O O O O O O O O Si O O Si Si O Si Si Si O O O O O O O Si O O O O O Si O O O O O O O O O O Si Si Si O Si O O O Si O O O Si Si O O Si Si Si O Si O Si Si O O Si O Si Si O Hf O O Hf Hf Hf O O Hf Hf O O O O Hf O O O O Hf Hf Hf Hf Hf O O O O Hf Hf O O O Hf O Hf O O O Hf Hf O O Hf O O Hf O Hf O O O Hf Hf O O O O O O Hf O O O O O O O O O O O Sr O Nd O Nd Nd O O Nd O Nd O Nd O O O O Sr", "tags": "0110111011010100010100100010011100100001110011011111110100010000010011112111221212211112112211111122211222221222112122222212122111112212221211111111111111111111111", "positions_angstrom": [[2.528, 2.356, 7.628], [1.984, 0.897, 14.406], [9.25, 0.292, 10.419], [9.384, 2.866, 5.355], [7.666, 1.808, 12.05], [1.378, 3.342, 12.439], [2.096, 5.807, 18.106], [5.701, 1.542, 8.013], [5.674, 8.644, 10.592], [2.322, 8.584, 9.4], [9.777, 0.232, 5.625], [3.805, 9.193, 8.948], [1.121, 2.605, 8.402], [8.664, 1.8, 10.707], [4.651, 5.591, 5.086], [5.046, 5.304, 8.24], [5.757, 1.38, 6.401], [9.947, 9.556, 9.61], [10.267, 6.33, 7.441], [9.935, 1.347, 13.678], [6.161, 8.542, 7.743], [0.676, 4.146, 8.246], [0.604, 7.967, 15.86], [8.3, 8.687, 6.073], [2.06, 7.514, 8.226], [2.782, 2.344, 6.009], [7.307, 5.4, 20.06], [6.246, 7.569, 5.3], [6.214, 5.723, 7.208], [9.545, 8.123, 10.281], [1.09, 9.651, 9.47], [9.223, 6.578, 10.831], [2.756, 3.814, 5.322], [6.211, 10.37, 5.926], [5.524, 1.797, 10.608], [10.495, 1.789, 7.561], [9.468, 9.701, 8.079], [2.093, 6.323, 5.916], [4.251, 1.66, 5.787], [9.038, 9.519, 15.638], [1.467, 2.15, 9.886], [7.805, 6.435, 11.579], [6.706, 8.83, 6.246], [8.045, 3.649, 5.942], [9.921, 8.465, 14.8], [4.831, 7.859, 17.707], [3.29, 5.213, 5.904], [5.688, 3.543, 12.748], [9.75, 2.88, 11.068], [4.868, 6.644, 9.169], [6.031, 2.094, 12.164], [5.575, 4.01, 9.094], [7.733, 2.329, 9.461], [10.431, 6.085, 11.798], [1.117, 7.121, 6.955], [0.697, 0.425, 13.489], [1.428, 1.684, 5.361], [7.371, 4.934, 5.113], [9.78, 4.975, 8.207], [1.75, 2.102, 11.468], [6.162, 5.963, 5.603], [6.855, 2.518, 5.965], [9.676, 9.382, 6.509], [8.59, 4.231, 7.382], [10.389, 1.69, 5.929], [5.21, 8.286, 9.078], [3.717, 4.89, 7.434], [0.492, 8.458, 6.263], [6.868, 4.372, 18.844], [9.174, 5.509, 9.586], [6.129, 2.474, 9.256], [0.198, 4.382, 18.938], [3.566, 9.115, 23.914], [3.433, 4.286, 18.456], [9.495, 3.334, 19.224], [1.038, 5.083, 14.559], [1.816, 2.714, 23.484], [1.817, 7.963, 23.482], [4.192, 8.18, 15.348], [7.068, 6.674, 23.851], [3.514, 5.557, 20.203], [3.566, 5.299, 22.384], [5.317, 7.962, 23.483], [3.668, 8.628, 13.474], [5.127, 0.358, 18.148], [3.537, 0.252, 20.265], [6.784, 2.854, 19.453], [0.07, 0.05, 22.383], [7.12, 0.371, 20.279], [2.079, 0.541, 18.144], [0.064, 3.865, 23.908], [5.315, 9.43, 22.095], [1.963, 1.563, 19.838], [5.362, 1.343, 19.758], [5.223, 6.977, 19.608], [1.254, 6.106, 16.195], [9.272, 2.958, 16.858], [5.383, 5.036, 18.449], [0.067, 6.675, 23.85], [3.568, 1.425, 23.857], [1.817, 4.178, 22.093], [3.661, 9.473, 18.311], [2.35, 1.38, 16.306], [8.819, 9.433, 22.091], [1.819, 1.452, 21.902], [8.82, 6.704, 21.896], [8.816, 2.712, 23.477], [0.068, 9.117, 23.908], [8.665, 1.564, 19.746], [7.064, 3.863, 23.904], [5.313, 1.45, 21.897], [7.068, 1.423, 23.848], [8.718, 7.157, 19.791], [1.815, 7.144, 19.751], [5.316, 6.701, 21.899], [0.038, 0.696, 20.074], [5.315, 2.713, 23.478], [8.816, 4.182, 22.089], [8.822, 1.454, 21.895], [0.066, 5.298, 22.382], [1.819, 6.7, 21.899], [7.067, 0.047, 22.382], [3.642, 8.134, 20.009], [3.567, 3.866, 23.91], [5.547, 0.859, 13.107], [7.066, 5.299, 22.382], [3.567, 0.048, 22.388], [10.471, 8.17, 20.005], [3.05, 6.606, 15.517], [7.725, 4.406, 17.501], [5.888, 7.467, 14.638], [3.451, 9.892, 16.256], [1.82, 9.427, 22.091], [8.818, 7.965, 23.479], [3.814, 2.698, 19.598], [3.566, 6.674, 23.854], [0.067, 1.424, 23.854], [5.314, 4.18, 22.088], [1.842, 8.438, 18.225], [7.067, 9.115, 23.908], [8.973, 7.457, 17.883], [3.668, 5.706, 12.637], [2.566, 8.107, 10.914], [6.918, 7.97, 19.855], [1.287, 0.574, 11.958], [7.603, 6.579, 16.081], [8.654, 1.211, 17.787], [5.711, 6.81, 12.279], [0.333, 9.294, 13.651], [1.784, 7.02, 12.822], [9.74, 3.945, 13.106], [3.33, 2.011, 11.813], [8.513, 3.145, 15.115], [10.299, 9.458, 17.809], [0.091, 5.576, 20.043], [3.439, 3.729, 13.553], [10.452, 4.716, 17.343], [3.964, 10.203, 11.753], [0.498, 1.959, 16.535], [1.529, 3.464, 19.153], [9.197, 7.134, 14.339], [3.246, 3.158, 16.682], [7.795, 0.808, 14.489]]}, "structure_after_r2SCAN": {"cell_angstrom": [10.5, 10.5, 29.0], "elements": "O O O O O O O O O Si O O Si Si O Si Si Si O O O O O O O Si O O O O O Si O O O O O O O O O O Si Si Si O Si O O O Si O O O Si Si O O Si Si Si O Si O Si Si O O Si O Si Si O Hf O O Hf Hf Hf O O Hf Hf O O O O Hf O O O O Hf Hf Hf Hf Hf O O O O Hf Hf O O O Hf O Hf O O O Hf Hf O O Hf O O Hf O Hf O O O Hf Hf O O O O O O Hf O O O O O O O O O O O Sr O Nd O Nd Nd O O Nd O Nd O Nd O O O O Sr", "tags": "0110111011010100010100100010011100100001110011011111110100010000010011112111221212211112112211111122211222221222112122222212122111112212221211111111111111111111111", "positions_angstrom": [[2.528, 2.356, 7.628], [2.218, 0.488, 14.156], [9.362, 0.35, 10.383], [9.384, 2.866, 5.355], [7.77, 1.741, 12.012], [1.476, 3.134, 12.424], [2.362, 5.698, 17.737], [5.701, 1.542, 8.013], [5.728, 8.654, 10.536], [2.352, 8.643, 9.324], [9.777, 0.232, 5.625], [3.844, 9.224, 8.884], [1.121, 2.605, 8.402], [8.723, 1.838, 10.654], [4.651, 5.591, 5.086], [5.046, 5.304, 8.24], [5.757, 1.38, 6.401], [10.02, 9.603, 9.578], [10.267, 6.33, 7.441], [10.1, 0.974, 13.596], [6.161, 8.542, 7.743], [0.676, 4.146, 8.246], [1.113, 8.172, 15.704], [8.3, 8.687, 6.073], [2.06, 7.514, 8.226], [2.782, 2.344, 6.009], [7.641, 5.245, 19.712], [6.246, 7.569, 5.3], [6.214, 5.723, 7.208], [9.653, 8.173, 10.276], [1.146, 9.721, 9.346], [9.369, 6.628, 10.811], [2.756, 3.814, 5.322], [6.211, 10.37, 5.926], [5.613, 1.753, 10.6], [10.495, 1.789, 7.561], [9.468, 9.701, 8.079], [2.093, 6.323, 5.916], [4.251, 1.66, 5.787], [9.201, 9.164, 15.386], [1.513, 2.153, 9.871], [8.045, 6.487, 11.725], [6.706, 8.83, 6.246], [8.045, 3.649, 5.942], [10.34, 8.299, 14.667], [5.169, 7.679, 17.353], [3.29, 5.213, 5.904], [5.77, 3.313, 12.894], [9.754, 2.985, 10.961], [4.877, 6.65, 9.173], [6.134, 1.945, 12.166], [5.585, 4.008, 9.099], [7.767, 2.334, 9.412], [10.653, 6.107, 11.669], [1.117, 7.121, 6.955], [0.88, 0.147, 13.268], [1.428, 1.684, 5.361], [7.371, 4.934, 5.113], [9.78, 4.975, 8.207], [1.907, 1.972, 11.406], [6.162, 5.963, 5.603], [6.855, 2.518, 5.965], [9.676, 9.382, 6.509], [8.59, 4.231, 7.382], [10.389, 1.69, 5.929], [5.216, 8.288, 9.043], [3.717, 4.89, 7.434], [0.492, 8.458, 6.263], [7.228, 4.233, 18.471], [9.176, 5.563, 9.576], [6.162, 2.47, 9.246], [0.583, 4.259, 18.565], [3.954, 8.99, 23.528], [3.764, 4.173, 17.98], [9.898, 3.192, 18.877], [1.454, 4.938, 14.262], [2.205, 2.589, 23.098], [2.205, 7.838, 23.096], [4.498, 7.994, 15.116], [7.456, 6.549, 23.464], [3.885, 5.427, 19.797], [3.954, 5.174, 21.997], [5.705, 7.837, 23.096], [4.032, 8.417, 13.212], [5.576, 0.19, 17.809], [3.923, 0.145, 19.889], [7.176, 2.714, 19.065], [0.458, -0.076, 21.997], [7.506, 0.255, 19.912], [2.463, 0.416, 17.773], [0.452, 3.74, 23.521], [5.703, 9.304, 21.708], [2.355, 1.453, 19.441], [5.75, 1.237, 19.376], [5.613, 6.815, 19.222], [1.349, 6.076, 15.838], [9.694, 2.809, 16.479], [5.745, 4.879, 18.053], [0.456, 6.55, 23.464], [3.956, 1.3, 23.47], [2.205, 4.053, 21.706], [4.061, 9.355, 17.998], [2.745, 1.192, 15.924], [9.207, 9.308, 21.704], [2.207, 1.327, 21.516], [9.208, 6.579, 21.51], [9.205, 2.587, 23.091], [0.456, 8.992, 23.522], [9.057, 1.43, 19.355], [7.452, 3.738, 23.517], [5.701, 1.325, 21.51], [7.456, 1.298, 23.461], [9.144, 6.975, 19.4], [2.222, 7.009, 19.386], [5.705, 6.576, 21.512], [0.433, 0.551, 19.689], [5.703, 2.588, 23.091], [9.204, 4.057, 21.703], [9.21, 1.328, 21.508], [0.454, 5.173, 21.996], [2.207, 6.576, 21.513], [7.455, -0.078, 21.995], [4.074, 7.999, 19.68], [3.955, 3.741, 23.524], [5.715, 0.612, 13.008], [7.454, 5.174, 21.996], [3.955, -0.077, 22.002], [10.824, 8.061, 19.673], [3.216, 6.534, 15.235], [8.123, 4.293, 17.164], [6.186, 7.253, 14.404], [3.888, 9.765, 15.958], [2.208, 9.302, 21.704], [9.206, 7.84, 23.092], [4.196, 2.571, 19.104], [3.954, 6.549, 23.468], [0.455, 1.299, 23.468], [5.702, 4.055, 21.702], [2.244, 8.379, 17.982], [7.455, 8.99, 23.521], [9.559, 7.185, 17.513], [3.893, 5.59, 12.346], [2.618, 8.192, 10.836], [7.342, 7.794, 19.362], [1.454, 0.411, 11.758], [7.943, 6.458, 15.813], [9.081, 1.037, 17.414], [5.819, 6.838, 12.112], [0.55, 8.991, 13.342], [2.103, 6.917, 12.624], [9.996, 4.083, 12.903], [3.472, 1.918, 11.777], [8.897, 3.13, 14.797], [10.683, 9.322, 17.555], [0.452, 5.434, 19.692], [3.542, 3.712, 13.43], [10.799, 4.555, 16.98], [4.09, 10.135, 11.654], [0.939, 1.882, 16.184], [1.923, 3.358, 18.79], [10.028, 6.708, 14.519], [3.62, 3.036, 16.217], [7.972, 0.612, 14.339]]}, "notes_on_the_results": {"known_limit": "Where our DFT code holds a lanthanide's 4f shell in the core, it uses pslibrary's PAW files with an added f projector. That projector was set by agreement with VASP, so a repeat in VASP isn't wholly independent. "}, "run_times": ["melt and quench of 2 cells with the learned potential PET-MAD, 64 runs (163 atoms): 2,033 to 6,012 s each on 4 vCPUs (AMD EPYC, Intel Xeon).", "r²SCAN relaxation in our DFT code, 127 runs (163 atoms): 137 to 803 s each on 16 vCPUs (AMD EPYC, Intel Xeon).", "HSE06 single point in our DFT code, 4 runs (163 atoms): 498 to 912 s each on 16 vCPUs (AMD EPYC, Intel Xeon)."]}